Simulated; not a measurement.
{"stack_from_the_bottom_up": "Ru(0001) | about 7.5 O atoms per nm² | RuAl(110)", "subject": "The electrical resistance and the adhesion of a join that holds foreign atoms, such as an etch, a precursor or the air leaves, as at the floor of a via in a chip's wiring.", "series": ["Ru(0001) | about 7.5 O atoms per nm² | another conductor (what changes is that conductor, and with it the match of the lattices)", "RuAl(110) | about 7.5 O atoms per nm² | another conductor (what changes is that conductor, and with it the match of the lattices)", "O between Ru(0001) and RuAl(110) (what changes is its amount)", "About 7.5 foreign atoms per nm² between Ru(0001) and RuAl(110) (what changes is their element)"], "method": {"structure": "Plane-wave PAW r²SCAN in our DFT code, at 0 K, with a smooth cutoff centred on 540 eV and no spin–orbit coupling. The slab has 160 atoms and 98 Å², with vacuum beyond it and a dipole correction. Its crystals share one plane lattice, at which each bulk was relaxed along the normal. Each lead's outer planes keep that bulk's spacing, and the upper ones move as one block. The rest was relaxed with 8 k-points in the plane and 0.2 eV of Gaussian smearing, with spin. The candidate forms were ranked without spin, and only the lowest few were tried with it.", "search": "The learned potentials PET-MAD-XS and PET-MAD proposed forms, in 2,520 relaxations and short anneals. Those varied each crystal's translation and twin, the foreign atoms' places, those of a compound's unlike atoms, and the number of each lead's atoms at its face (by whole formula units), which come from or go to its bulk. The first, independent searches ended 0.00, 0.10, 0.14 and 0.14 J/m² over PET-MAD's lowest, and others went on from their forms, so a lower one may well exist. r²SCAN relaxed 15 forms, and the lowest that kept both leads' crystals whole is given. The faces, their orientation and the repeat were chosen, and the foreign atoms were kept at the join and from forming a gas's molecules, so their loss wasn't tried.", "resistance": "Landauer transmission at zero bias between two semi-infinite perfect crystals, from plane-wave PAW DFT in our DFT code, in r²SCAN, PBEsol and LDA, all on one structure. The junction's potential comes from a slab of 315 atoms, with about 15 Å or more of each crystal, k-points that span 38 Å or more, a Gaussian smearing of 0.1 eV and no search for lower electronic states. Each crystal's potential comes from a bulk run of its own. The plane waves fade out smoothly around 540 eV in r²SCAN, 510 eV in PBEsol and 540 eV in LDA. The conductance per area, G, is averaged over the electrons' energies at 300 K, with the atoms at rest, and is summed over 58 inequivalent k-points in r²SCAN, on a fixed mesh of 14×8. With G₁ and G₂ the perfect crystals' ballistic conductances, the specific resistance is 1/G − (1/G₁ + 1/G₂)/2, a formula that takes the arriving electrons' directions to be randomised. G is both spins' sum, as if they mixed freely in the crystals. 1 fΩ m² is 10⁻¹⁵ Ω m².", "adhesion": "The work of separation is the least that was found for a cut at the join, with the foreign atoms free to take any place on either face, so a fast crack may need more. The leads' atoms only relax after each such move, though that can rebuild a face. None comes from or goes to the bulk on parting, so the faces keep any vacancies of the join. The potentials relaxed 700 partings, and r²SCAN their best 6. Those came from two independent searches, whose works agreed within 0.01 J/m². They tried other places for the foreign atoms only in cuts that ran among them or within about a plane of the nearest, though then from any depth, and only relaxed the other cuts. Each half keeps the stack's plane lattice, and was shaken and relaxed by r²SCAN, with no other search for reconstructions. The energies are single points with 18 k-points and 0.15 eV of smearing, extrapolated to none, each with a search for lower electronic states, which tries other magnetic orders in r²SCAN only. PBEsol and RPBE use r²SCAN's structures, scaled evenly to their own mean volume of the two leads."}, "checks_and_errors": {"resistance": "This method missed its lab check. On sharp joins of 27 pairs of elemental metals, the main method differed from the resistances measured in cold, mostly sputtered multilayers by a factor of 1.8 on average, with 16 too high, and several off by over threefold. A magnet counted by a quarter of the sum of its two spins' resistances. Without the 4 pairs that mix most in those samples the mean factor was 1.6. Where two pairs' measurements differ by over 75%, it ordered them rightly 83% of the time. Through a layer of h-BN it was many orders of magnitude under the one measurement, whose transferred sheet may not have been in clean contact. We found no usable measurement for a conducting liner, a residue or a compound's join. As a second code, SIESTA with TBtrans repeated 88 of our smaller junctions in PBEsol, on the same structures and by the same formula. Of those, 53 had a liner or residue, and 81 were drawn at random. It gave no result on 2 more. It hadn't finished 2 more. Our DFT code's whole resistance differed from SIESTA's by a median 1.9%, and by at most 17%.", "adhesion": "Works of adhesion missed our lab check, on 12 similar pairs, nearly all with Cu. Clean cells at 0 K differed from the measurements, most of which were made hot, by 99% of their size on average (10 too high).", "our_tests_of_these_stacks": "In 12 stacks, longer leads with refined k-points moved the resistance by under 4%, but by 9% through graphene. In eight, denser k-points moved the work by under 1%. The structure is far less sure. Nearly tied forms have differed twofold in resistance. In ten such joins a repeat of 1.6 to 2 times the area, with nearly the same amount, changed the resistance by a median 11% and by up to 33%. It changed the work by a median 11% and by up to 43%, except that the weakest join's doubled. Those changes include any misses of the searches. In 12 drawn at random, a search of twice the effort from another seed ended over 0.01 J/m² lower twice and higher twice, by up to 0.09 J/m² (about 4% of a typical work). ", "limits": "A join with foreign atoms is in the lowest form that was found with the conductors' faces free to rearrange, and not as a process would leave it. Leads of one conductor are aligned or twinned, so their clean join has no ordinary grain boundary and little or no resistance, whereas two conductors' has its own. The repeat is too small for wide islands. Semilocal functionals can make an oxide or a halide conduct too well."}, "layers_in_r²SCAN": {"lower Ru": {"crystal": "hcp", "surface_cells": 15, "principal_strains_in_the_plane_percent": [2.0, 0.9], "strain_along_the_normal_percent": -0.8}, "O": {"atoms": {"O": 7}, "atoms_per_nm2": 7.2, "range_of_their_heights_A": 0.58}, "upper RuAl": {"crystal": "CsCl type", "surface_cells": 8, "principal_strains_in_the_plane_percent": [-0.9, -1.9], "strain_along_the_normal_percent": 1.0, "least_angle_between_its_closest_rows_and_those_of_the_crystal_below_deg": 0}, "atoms_added_to_the_lower_and_the_upper_lead's_perfect_face": [0, -2]}, "resistance": {"by_method": {"r²SCAN": {"specific_resistance_fOhm_m2": 1.82, "conductance_per_fOhm_m2": 0.402, "perfect_crystal's_ballistic_conductance_per_fOhm_m2": {"lower Ru": 1.66, "upper RuAl": 1.35}, "percent_of_channels_reflected": {"lower Ru": 75.8, "upper RuAl": 70.3}, "percent_that_must_reflect_for_want_of_a_channel_at_the_same_wavevector_of_this_cell": {"lower Ru": 19.0, "upper RuAl": 0.0}, "specific_resistance_by_spin_fOhm_m2": {"up": 3.65, "down": 3.62}, "change_in_the_resistance_on_every_other_k_point_percent": -0.2}, "PBEsol": {"specific_resistance_fOhm_m2": 1.61, "conductance_per_fOhm_m2": 0.4392, "perfect_crystal's_ballistic_conductance_per_fOhm_m2": {"lower Ru": 1.66, "upper RuAl": 1.36}, "percent_of_channels_reflected": {"lower Ru": 73.5, "upper RuAl": 67.7}, "percent_that_must_reflect_for_want_of_a_channel_at_the_same_wavevector_of_this_cell": {"lower Ru": 18.0, "upper RuAl": 0.0}, "specific_resistance_by_spin_fOhm_m2": {"up": 3.22, "down": 3.22}, "change_in_the_resistance_on_every_other_k_point_percent": -0.3}, "LDA": {"specific_resistance_fOhm_m2": 1.6, "conductance_per_fOhm_m2": 0.4416, "perfect_crystal's_ballistic_conductance_per_fOhm_m2": {"lower Ru": 1.66, "upper RuAl": 1.36}, "percent_of_channels_reflected": {"lower Ru": 73.4, "upper RuAl": 67.5}, "percent_that_must_reflect_for_want_of_a_channel_at_the_same_wavevector_of_this_cell": {"lower Ru": 18.0, "upper RuAl": 0.0}, "specific_resistance_by_spin_fOhm_m2": {"up": 3.19, "down": 3.19}, "change_in_the_resistance_on_every_other_k_point_percent": -0.2}}, "range_across_methods_as_percent_of_their_mean": 13.2, "what_it_adds_to_a_via_of_10_by_10_nm_in_r²SCAN_ohm": 18.2, "spin": "r²SCAN's resistance is with spin, and with moments of up to 0.5 μB at or near the join. Without spin the same structure has 1.72 fΩ m² (5% less). PBEsol and LDA lost those moments, which may be an artefact of r²SCAN, so the value without spin is the one to compare across methods.", "r²SCAN_without_spin": {"specific_resistance_fOhm_m2": 1.72, "conductance_per_fOhm_m2": 0.418, "perfect_crystal's_ballistic_conductance_per_fOhm_m2": {"lower Ru": 1.66, "upper RuAl": 1.35}, "percent_of_channels_reflected": {"lower Ru": 74.9, "upper RuAl": 69.1}, "percent_that_must_reflect_for_want_of_a_channel_at_the_same_wavevector_of_this_cell": {"lower Ru": 19.0, "upper RuAl": 0.0}, "change_in_the_resistance_on_every_other_k_point_percent": -0.2}}, "adhesion": {"the weakest cut": {"work_of_separation_J_m2": {"r²SCAN": 2.42, "PBEsol": 2.67, "RPBE": 1.8}, "O_atoms_on_each_half": {"lower": 7, "upper": 0}, "outer_layers_of_each_relaxed_half_ending_at_its_face": {"lower": "15 Ru / 8 Al + 7 Ru / 7 O", "upper": "8 Al + 8 Ru / 8 Ru + 7 Al"}, "work_functions_of_the_parted_faces_in_r²SCAN_eV": {"lower half": 5.33, "upper half": 4.73}}}, "other_low_forms": [{"r²SCAN_energy_over_the_given_form_J_m2": 0.033, "r²SCAN_specific_resistance_fOhm_m2": 1.72, "spin": "Unlike the given form's, its transmission has no moments."}, {"r²SCAN_energy_over_the_given_form_J_m2": 0.036, "r²SCAN_specific_resistance_fOhm_m2": 1.75}], "with_copper_for_comparison": {"Cu(111) | about 7.5 O atoms per nm² | Cu(111)": {"specific_resistance_fOhm_m2": {"r²SCAN": 1.27, "PBEsol": 1.19, "LAK": 1.32}, "work_of_separation_J_m2": {"r²SCAN": 1.55, "PBEsol": 1.49, "RPBE": 0.67}}}, "bonds_and_charges_in_r²SCAN": {"O": {"its_atoms": {"O": {"atoms": 7, "mean_bader_charge_e": -1.65, "mean_hirshfeld_moment_muB": -0.01}}, "their_neighbours": {"O-O": {"shortest_A": 2.5}, "O-Al": {"shortest_A": 1.78, "within_2.24_A": {"for_each_atom": 2.9, "mean_A": 1.83}}, "O-Ru": {"shortest_A": 2.05, "within_2.53_A": {"for_each_atom": 1.0, "mean_A": 2.15}}}, "the_leads'_atoms_that_it_touches_beyond_that_range": {"Ru": {"atoms": 6, "mean_bader_charge_e": -1.04, "mean_hirshfeld_moment_muB": -0.12}, "Al": {"atoms": 11, "mean_bader_charge_e": 2.25, "mean_hirshfeld_moment_muB": 0.0}}}, "the leads' deeper relaxed planes": {"lower Ru": {"Ru": {"atoms": 30, "mean_bader_charge_e": 0.0, "mean_hirshfeld_moment_muB": 0.0}}, "upper RuAl": {"Ru": {"atoms": 12, "mean_bader_charge_e": -2.04, "mean_hirshfeld_moment_muB": -0.04}, "Al": {"atoms": 12, "mean_bader_charge_e": 2.12, "mean_hirshfeld_moment_muB": 0.0}}}, "net_bader_charge_e_per_nm2": {"O": -11.8}}, "notes": ["From the bottom up, the repeat's layers of atoms around the O are 15 Ru / 7 Al + 7 O + 7 Ru (over 1.4 Å) / 8 Al + 8 Ru / 8 Al + 8 Ru, with 2.4, 2.2 and 2.1 Å between their mean heights. The plane there that the fewest bonds between the leads' atoms cross has 36% as many as in the lower crystal, counting a bond as fading from 2.72 to 3.04 Å.", "On parting, 1 Al of the leads moved by over 1 Å (up to 3.5), and the work includes whatever that rebuilding gains.", "In PBEsol and LDA: some or all of the moments that the run started with faded.", "The largest moment between the leads is 0.5 μB in r²SCAN, 0.0 μB in PBEsol and 0.0 μB in LDA.", "r²SCAN found moments of up to 0.5 μB in the stack and 1.0 μB in the upper half, counting the slab's far faces.", "RPBE found moments of up to 0.3 μB in the upper half, counting the slab's far faces."], "structure": {"about": "The relaxed slab. Its first 30 atoms and its next 32 are perfect crystal, which the lower and the upper lead continue.", "cell_A": [[7.231, 0.0, 0.0], [2.4955, 13.5281, 0.0], [0.0, 0.0, 33.0]], "atoms_A": [["Ru", -0.001, 0.002, 8.614], ["Ru", 2.576, 0.904, 8.614], ["Ru", 5.153, 1.805, 8.614], ["Ru", 0.499, 2.707, 8.614], ["Ru", 3.075, 3.609, 8.614], ["Ru", 5.652, 4.511, 8.614], ["Ru", 0.998, 5.413, 8.614], ["Ru", 3.574, 6.315, 8.614], ["Ru", 6.151, 7.217, 8.614], ["Ru", 1.497, 8.118, 8.614], ["Ru", 4.073, 9.02, 8.614], ["Ru", 6.65, 9.922, 8.614], ["Ru", 1.996, 10.824, 8.614], ["Ru", 4.573, 11.726, 8.614], ["Ru", 7.149, 12.628, 8.614], ["Ru", 8.702, 12.324, 6.5], ["Ru", 4.048, 13.226, 6.5], ["Ru", 4.129, 0.6, 6.5], ["Ru", 6.705, 1.501, 6.5], ["Ru", 2.051, 2.403, 6.5], ["Ru", 4.628, 3.305, 6.5], ["Ru", 7.204, 4.207, 6.5], ["Ru", 2.55, 5.109, 6.5], ["Ru", 5.127, 6.011, 6.5], ["Ru", 7.704, 6.913, 6.5], ["Ru", 3.049, 7.815, 6.5], ["Ru", 5.626, 8.716, 6.5], ["Ru", 8.203, 9.618, 6.5], ["Ru", 3.548, 10.52, 6.5], ["Ru", 6.125, 11.422, 6.5], ["Ru", 7.201, 1.139, 23.843], ["Ru", 2.402, 4.521, 23.843], ["Ru", 4.833, 7.903, 23.843], ["Ru", 7.265, 11.285, 23.843], ["Ru", 4.865, 12.976, 23.843], ["Ru", 4.801, 2.83, 23.843], ["Ru", 7.233, 6.212, 23.843], ["Ru", 2.434, 9.594, 23.843], ["Al", 2.386, 1.984, 23.843], ["Al", 4.817, 5.366, 23.843], ["Al", 7.249, 8.748, 23.843], ["Al", 2.45, 12.13, 23.843], ["Al", 4.785, 0.293, 23.843], ["Al", 7.217, 3.675, 23.843], ["Al", 2.418, 7.057, 23.843], ["Al", 4.849, 10.439, 23.843], ["Ru", 1.186, 2.83, 25.975], ["Ru", 3.618, 6.212, 25.975], ["Ru", 6.049, 9.594, 25.975], ["Ru", 8.481, 12.976, 25.975], ["Ru", 3.586, 1.139, 25.975], ["Ru", 6.017, 4.521, 25.975], ["Ru", 8.449, 7.903, 25.975], ["Ru", 3.65, 11.285, 25.975], ["Al", 3.602, 3.675, 25.975], ["Al", 6.033, 7.057, 25.975], ["Al", 8.465, 10.439, 25.975], ["Al", 1.17, 0.293, 25.975], ["Al", 6.001, 1.984, 25.975], ["Al", 1.202, 5.366, 25.975], ["Al", 3.634, 8.748, 25.975], ["Al", 6.065, 12.13, 25.975], ["Ru", 8.732, 12.341, 14.831], ["Ru", 4.043, 13.236, 14.828], ["Ru", 4.187, 0.597, 14.844], ["Ru", 6.78, 1.5, 14.925], ["Ru", 2.042, 2.437, 14.927], ["Ru", 4.668, 3.331, 14.944], ["Ru", 7.214, 4.192, 15.098], ["Ru", 2.565, 5.115, 14.98], ["Ru", 5.116, 6.001, 15.085], ["Ru", 7.694, 6.936, 15.025], ["Ru", 3.026, 7.811, 15.09], ["Ru", 5.576, 8.722, 14.97], ["Ru", 8.198, 9.591, 14.911], ["Ru", 3.551, 10.497, 14.914], ["Ru", 6.133, 11.417, 14.841], ["Ru", 0.003, 0.025, 12.777], ["Ru", 2.579, 0.922, 12.812], ["Ru", 5.187, 1.842, 12.844], ["Ru", 0.498, 2.728, 12.833], ["Ru", 3.087, 3.633, 12.88], ["Ru", 5.668, 4.531, 12.876], ["Ru", 8.216, 5.419, 12.914], ["Ru", 3.578, 6.328, 12.895], ["Ru", 6.136, 7.19, 12.911], ["Ru", 1.502, 8.084, 12.851], ["Ru", 4.062, 8.982, 12.848], ["Ru", 6.642, 9.891, 12.837], ["Ru", 1.996, 10.802, 12.833], ["Ru", 4.57, 11.718, 12.805], ["Ru", 7.16, 12.625, 12.798], ["Ru", 8.71, 12.312, 10.722], ["Ru", 4.057, 13.226, 10.716], ["Ru", 4.135, 0.617, 10.733], ["Ru", 6.708, 1.523, 10.715], ["Ru", 2.057, 2.427, 10.73], ["Ru", 4.628, 3.321, 10.731], ["Ru", 7.203, 4.23, 10.748], ["Ru", 2.547, 5.115, 10.73], ["Ru", 5.125, 6.015, 10.741], ["Ru", 7.694, 6.904, 10.738], ["Ru", 3.045, 7.799, 10.734], ["Ru", 5.618, 8.7, 10.727], ["Ru", 8.199, 9.601, 10.723], ["Ru", 3.547, 10.503, 10.725], ["Ru", 6.131, 11.41, 10.722], ["Ru", 3.584, 6.349, 17.228], ["Ru", 0.633, 2.895, 17.254], ["Ru", 8.701, 8.07, 17.216], ["Ru", 3.961, 8.85, 17.226], ["Ru", 6.107, 7.161, 17.195], ["Ru", 5.773, 4.619, 17.245], ["Ru", 8.169, 5.476, 17.116], ["Al", 4.442, 11.811, 16.921], ["Al", 5.526, 1.908, 17.125], ["Al", 7.266, 12.746, 16.914], ["Al", 3.19, 3.746, 17.174], ["Al", 6.653, 9.81, 17.023], ["Al", 2.577, 0.981, 16.887], ["Al", 2.027, 10.645, 17.074], ["Ru", 7.326, 11.182, 19.821], ["Ru", 7.131, 1.185, 19.579], ["Ru", 2.268, 4.579, 19.384], ["Ru", 4.841, 7.827, 19.458], ["Ru", 2.444, 9.508, 19.526], ["Ru", 4.98, 12.932, 19.739], ["Ru", 4.742, 2.895, 19.565], ["Ru", 7.158, 6.191, 19.412], ["Al", 2.478, 12.111, 19.692], ["Al", 2.357, 2.116, 19.688], ["Al", 4.709, 5.354, 19.56], ["Al", 7.298, 8.627, 19.575], ["Al", 4.847, 10.338, 19.682], ["Al", 4.82, 0.289, 19.733], ["Al", 7.124, 3.718, 19.62], ["Al", 2.391, 7.044, 19.525], ["Ru", 8.492, 12.976, 21.732], ["Ru", 1.159, 2.85, 21.697], ["Ru", 3.591, 6.222, 21.671], ["Ru", 6.087, 9.571, 21.692], ["Ru", 3.689, 11.296, 21.701], ["Ru", 3.556, 1.144, 21.719], ["Ru", 5.984, 4.551, 21.688], ["Ru", 8.444, 7.864, 21.689], ["Al", 1.134, 0.337, 21.753], ["Al", 3.573, 3.697, 21.705], ["Al", 6.026, 7.047, 21.727], ["Al", 8.545, 10.395, 21.797], ["Al", 6.076, 12.131, 21.823], ["Al", 5.967, 2.022, 21.732], ["Al", 1.186, 5.355, 21.701], ["Al", 3.644, 8.737, 21.719], ["O", 2.975, 11.944, 17.96], ["O", 5.609, 12.981, 17.712], ["O", 5.177, 10.46, 17.886], ["O", 3.804, 2.085, 17.745], ["O", 7.642, 11.212, 17.74], ["O", 1.494, 1.27, 18.294], ["O", 5.622, 0.32, 18.056]]}, "run_times": ["r²SCAN relaxation of a bulk crystal, in our DFT code (2 atoms): 13 s on 8 vCPUs (AMD EPYC).", "r²SCAN relaxation of a bulk crystal, in our DFT code (2 atoms): 9 s on 16 vCPUs (AMD EPYC).", "r²SCAN relaxation of the bulk crystals on their common plane lattice, in our DFT code (2 atoms): 78 s on 16 vCPUs (AMD EPYC).", "search for the stack's forms with the learned potentials PET-MAD-XS and PET-MAD, 7 runs (160 atoms): 1,761 to 7,207 s each on 16 vCPUs (AMD EPYC, Intel Xeon).", "r²SCAN relaxation of the stack, in our DFT code, 17 runs (158 to 161 atoms): 23 to 41 s each on one H200.", "r²SCAN single point of a strained bulk crystal, in our DFT code, 2 runs (2 atoms): 41 to 62 s each on 16 vCPUs (AMD EPYC).", "r²SCAN single point, in our DFT code, 8 runs (63 to 160 atoms): 28 to 157 s each on one H200.", "search for the weakest cut with the learned potentials PET-MAD-XS and PET-MAD, 2 runs (160 atoms): 245 to 376 s each on 16 vCPUs (AMD EPYC).", "r²SCAN relaxation of one of the parted halves, in our DFT code, 13 runs (63 to 97 atoms): 8 to 19 s each on one H200.", "PBEsol relaxation of a bulk crystal, in our DFT code, 2 runs (2 atoms): 8 to 9 s each on 16 vCPUs (AMD EPYC).", "PBEsol single point, in our DFT code, 3 runs (63 to 160 atoms): 12 to 26 s each on one H200.", "RPBE relaxation of a bulk crystal, in our DFT code, 2 runs (2 atoms): 6 to 14 s each on 16 vCPUs (AMD EPYC).", "RPBE single point, in our DFT code, 3 runs (63 to 160 atoms): 13 to 29 s each on one H200.", "r²SCAN transmission in our DFT code, 3 runs (315 atoms): 249 to 610 s each on one H200.", "PBEsol transmission in our DFT code (315 atoms): 478 s on one H200.", "LDA transmission in our DFT code (315 atoms): 515 s on one H200.", "r²SCAN transmission in our DFT code (315 atoms): 295 s on one H100."]}